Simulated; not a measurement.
{"material": "amorphous B₇₇C₁₂Si₆N₅ at 1.938 g/cm³", "family": "covalent amorphous films", "design": {"base": "B", "second": "C", "second_percent": 12, "third": "N", "third_percent": 5, "fourth": "Si", "fourth_percent": 6, "packing": 74}, "nominal_atomic_percent": {"B": 77.0, "C": 12.0, "N": 5.0, "Si": 6.0}, "method": "One cell of this glass, which learned potentials quenched from the melt and DFT then relaxed. One cell's values scatter about the glass's. Springs hindered gas molecules from forming while it was hot, and where there is Si they also hinder any O from bonding to C or H. The density is an input. So fast a quench leaves far more dangling bonds than a real film has, and the composition may really crystallise or unmix. VASP then calculated the cells in r²SCAN+rVV10 at one k-point, without spin. A learned potential proposes how the ions follow a strain or a field, and directions in which it slides are pinned. That can leave one cell's modulus a fifth too high. The moduli are Voigt's averages, an upper bound. Neighbours are counted within 0.4 Å of the sum of their covalent radii but not across four-membered rings, and their means are over the atoms other than hydrogen. The mean bond length averages each kind of bond's median, and leaves out bonds to hydrogen. The formation energy is from the elements' crystals and molecules, with no correction. The electrons' responses are plain r²SCAN's. The spectrum is of independent electrons on a finer mesh, with the empty bands raised by HSE06's shift. The index is at 633 nm, from ε∞ in a finite field, with that spectrum's dispersion.", "check_against_measurements": {"summary": "Against measurements on deposited films, at their measured densities, this method's mean error, and its root-mean-square error in a change, were: Young's modulus 15% high and 31% (9 cases, and 4 with no value); index 31% high and 76% (10 cases, and 7 with no value); dielectric constant κ 4% low and 23% (13 cases, and 1 with no value). Over amorphous materials of all sorts, they were 1% high and 2% for 50 bond lengths, and 1% high and 13% for 53 coordination numbers. The index did no better than predicting no change. No formation energy or thermal conductivity was compared.", "properties": {"Young's modulus": {"bar": "missed, with an error in a change of 31%, against a bar of 22% and 143% for predicting no change", "least_change_taken_as_resolved": "37%"}, "dielectric constant κ": {"bar": "missed, with an error in a change of 23%, against a bar of 15% and 40% for predicting no change", "least_change_taken_as_resolved": "27%"}, "mean bond length": {"bar": "missed, with an error in a change of 2.7% among films, against a bar of 2% and 22% for predicting no change", "least_change_taken_as_resolved": "4%"}, "mean coordination number": {"bar": "missed, with an error in a change of 13% (15% among films), against a bar of 10% and 69% for predicting no change", "least_change_taken_as_resolved": "17%"}}, "failed": {"refractive index": "an error in a change of 76%, against a bar of 3.5% and 18% for predicting no change"}}, "atoms_in_the_cell": {"B": 77, "C": 12, "N": 5, "Si": 6}, "density_g_per_cm3": 1.938, "youngs_modulus_gpa": 202.358, "mean_coordination": 4.72, "mean_bond_length_angstrom": 1.766, "formation_energy_ev_per_atom": 0.253, "pressure_gpa": -7.531, "bulk_modulus_gpa": 114.164, "shear_modulus_gpa": 83.995, "hse06_gap_between_levels_at_gamma_ev": 1.135, "failures": ["It gave no response to a field. The electrons didn't reach self-consistency."], "structure_from_the_learned_potential": {"cubic_cell_side_angstrom": 10.135, "positions_angstrom": {"B": [[3.565, 2.567, 5.733], [1.483, 7.164, 0.547], [6.61, 9.299, 5.589], [6.19, 3.032, 6.904], [0.639, 7.49, 6.254], [9.632, 0.504, 0.243], [4.1, 2.095, 9.066], [9.497, 8.224, 2.735], [2.228, 1.315, 5.439], [9.639, 6.623, 5.253], [2.438, 5.327, 2.806], [3.799, 4.044, 3.08], [7.445, 9.222, 8.73], [7.324, 1.756, 7.148], [9.903, 6.2, 6.934], [2.363, 0.504, 8.486], [8.381, 7.174, 2.017], [9.107, 9.901, 2.674], [3.414, 6.889, 4.984], [7.988, 5.705, 3.276], [2.638, 3.603, 4.486], [5.734, 8.767, 4.172], [7.68, 0.368, 2.213], [9.865, 9.817, 7.992], [0.786, 0.552, 5.617], [5.956, 3.899, 0.051], [1.894, 6.549, 5.698], [1.583, 0.268, 4.106], [9.592, 5.228, 4.061], [6.3, 9.541, 2.771], [0.809, 8.493, 1.267], [5.868, 8.81, 1.291], [6.408, 3.589, 5.103], [3.985, 5.711, 3.683], [2.087, 3.423, 2.889], [4.121, 5.704, 9.771], [6.712, 1.894, 5.593], [3.72, 0.843, 6.286], [6.425, 7.539, 5.336], [7.842, 8.808, 2.203], [1.436, 9.429, 8.082], [2.446, 5.978, 1.237], [5.674, 1.436, 0.9], [7.743, 0.418, 6.05], [4.7, 7.534, 5.971], [2.407, 5.411, 4.583], [2.133, 0.253, 6.786], [8.106, 2.391, 0.516], [1.107, 4.629, 3.719], [6.186, 1.195, 2.678], [5.861, 8.503, 6.797], [4.955, 7.138, 4.218], [6.282, 6.281, 0.795], [0.361, 2.918, 0.946], [0.647, 9.157, 6.574], [4.998, 0.123, 1.762], [4.681, 3.376, 4.521], [7.629, 4.761, 4.666], [8.969, 6.984, 3.834], [4.431, 2.417, 7.327], [4.845, 9.543, 5.658], [2.965, 9.652, 3.458], [9.448, 0.271, 6.396], [0.153, 7.051, 1.785], [4.718, 3.897, 6.361], [0.576, 10.106, 2.796], [5.913, 2.13, 4.132], [8.469, 0.728, 7.76], [3.941, 8.563, 4.448], [5.385, 7.798, 9.189], [8.431, 4.736, 0.777], [0.39, 5.394, 2.158], [7.7, 6.487, 4.986], [1.534, 6.313, 7.397], [9.325, 4.603, 7.349], [8.887, 5.208, 5.759], [4.955, 1.397, 5.33]], "C": [[10.006, 4.444, 0.993], [7.149, 1.453, 1.258], [4.946, 2.661, 0.131], [0.44, 5.199, 8.001], [0.683, 10.0, 1.111], [3.526, 10.12, 2.141], [7.535, 3.722, 10.046], [8.714, 9.873, 9.122], [7.635, 5.896, 1.569], [4.091, 6.959, 8.827], [2.88, 4.908, 0.136], [1.818, 2.57, 1.55]], "N": [[9.513, 1.953, 0.405], [5.469, 5.279, 0.142], [3.014, 1.18, 9.472], [6.27, 8.57, 8.296], [5.849, 7.696, 0.484]], "Si": [[3.773, 5.993, 7.086], [3.487, 3.46, 1.129], [2.242, 7.668, 8.846], [7.795, 3.582, 8.161], [2.325, 0.854, 1.054], [1.021, 5.281, 9.81]]}}, "structure_relaxed_by_dft": {"cubic_cell_side_angstrom": 10.135, "positions_angstrom": {"B": [[3.522, 2.586, 5.663], [1.469, 7.177, 0.529], [6.601, 9.372, 5.581], [6.202, 3.05, 6.907], [0.632, 7.436, 6.195], [9.65, 0.511, 0.236], [4.116, 2.066, 9.023], [9.537, 8.274, 2.706], [2.238, 1.268, 5.371], [9.609, 6.665, 5.205], [2.558, 5.384, 2.836], [3.79, 4.03, 3.039], [7.462, 9.173, 8.747], [7.377, 1.777, 7.135], [9.893, 6.136, 6.882], [2.312, 0.416, 8.579], [8.316, 7.221, 2.07], [9.029, 9.924, 2.838], [3.513, 6.941, 5.163], [7.987, 5.718, 3.21], [2.644, 3.62, 4.466], [5.77, 8.75, 4.14], [7.674, 0.404, 2.318], [9.865, 9.786, 7.94], [0.778, 0.526, 5.576], [5.926, 3.902, 0.037], [2.163, 6.504, 5.94], [1.553, 0.147, 4.12], [9.614, 5.249, 4.035], [6.263, 9.575, 2.757], [0.802, 8.503, 1.325], [5.821, 8.849, 1.247], [6.389, 3.621, 5.066], [4.011, 5.694, 3.782], [2.07, 3.48, 2.858], [4.082, 5.709, 9.765], [6.783, 1.949, 5.597], [3.693, 0.905, 6.264], [6.539, 7.602, 5.287], [7.781, 8.817, 2.297], [1.428, 9.407, 8.021], [2.453, 6.039, 1.283], [5.68, 1.442, 0.889], [7.75, 0.466, 6.039], [5.062, 7.178, 6.049], [2.447, 5.452, 4.661], [2.115, 0.192, 6.701], [8.096, 2.397, 0.519], [1.207, 4.643, 3.79], [6.176, 1.231, 2.667], [5.91, 8.458, 6.774], [4.972, 7.126, 4.294], [6.254, 6.289, 0.79], [0.318, 2.928, 0.964], [0.606, 9.109, 6.53], [4.975, 0.149, 1.76], [4.695, 3.392, 4.497], [7.624, 4.774, 4.628], [9.012, 7.01, 3.748], [4.391, 2.366, 7.266], [4.882, 9.64, 5.54], [2.98, 9.694, 3.447], [9.454, 0.243, 6.387], [0.234, 7.013, 1.823], [4.744, 3.897, 6.342], [0.51, 9.899, 2.74], [5.932, 2.132, 4.154], [8.492, 0.71, 7.74], [3.954, 8.596, 4.475], [5.367, 7.773, 9.157], [8.387, 4.758, 0.77], [0.195, 5.36, 2.303], [7.77, 6.517, 4.934], [1.331, 6.467, 7.461], [9.246, 4.604, 7.35], [8.875, 5.203, 5.718], [4.943, 1.328, 5.278]], "C": [[9.955, 4.45, 1.055], [7.156, 1.48, 1.291], [4.936, 2.654, 0.099], [0.313, 5.229, 8.069], [0.718, 10.004, 1.086], [3.506, 0.009, 2.126], [7.503, 3.728, 10.055], [8.73, 9.859, 9.108], [7.607, 5.927, 1.545], [4.071, 6.94, 8.786], [2.85, 4.934, 0.155], [1.789, 2.61, 1.548]], "N": [[9.508, 1.957, 0.387], [5.438, 5.286, 0.137], [3.01, 1.16, 9.464], [6.293, 8.52, 8.276], [5.812, 7.712, 0.462]], "Si": [[3.901, 5.933, 7.081], [3.487, 3.46, 1.109], [2.229, 7.636, 8.847], [7.739, 3.569, 8.179], [2.313, 0.887, 1.069], [0.967, 5.307, 9.871]]}}, "run_times": ["melt and quenches on learned NEPs in LAMMPS, and an anneal on PET-MAD-S 1.6, 6 runs (100 atoms): 3,881 to 5,581 s each on 4 vCPUs (AMD EPYC).", "r²SCAN+rVV10 relaxation in VASP, 6 runs (100 atoms): 501 to 1,815 s each on 16 vCPUs (AMD EPYC).", "r²SCAN response to a field in VASP, with no result: 1,726 s on 16 vCPUs (Intel Xeon).", "r²SCAN+rVV10 elastic constants in VASP, 6 runs (100 atoms): 694 to 1,519 s each on 16 vCPUs (AMD EPYC).", "HSE06 levels in VASP, 4 runs (100 atoms): 42 to 79 s each on 16 vCPUs (AMD EPYC, Intel Xeon).", "r²SCAN optical spectrum in VASP, 4 runs (100 atoms): 224 to 324 s each on 16 vCPUs (AMD EPYC, Intel Xeon).", "r²SCAN response to a field in VASP, 3 runs (100 atoms): 708 to 1,496 s each on 16 vCPUs (AMD EPYC, Intel Xeon).", "r²SCAN+rVV10 force constants in VASP, 3 runs (100 atoms): 549 to 663 s each on 16 vCPUs (AMD EPYC, Intel Xeon).", "r²SCAN response to a field in VASP (again, by damped steps, as the Born charges had missed their sum rule) (100 atoms): 7,064 s on 16 vCPUs (AMD EPYC)."]}